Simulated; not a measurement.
{"formula": "CaGeO3", "space_group": "Pnma", "property": "point defect", "of": {"defect": "Ca on Ge's site"}, "method": {"name": "HSE06 supercell at one k-point, with the atoms held where r²SCAN left them after a search in PBEsol, and corrected for its size", "program": "VASP 6.6.1, with our DFT code for the band gap and the permittivities, and pydefect 0.10.1 for the correction", "known_error": "This sort of defect wasn't checked systematically, but donors' levels deeper than 0.1 eV were 0.3 eV from measured ones on average, and anion vacancies' 0.5 eV; it binds localised holes less deeply than our study in r²SCAN, by up to 2 eV in the widest gaps."}, "notes": ["Charges from 0 to −2 were calculated, in a supercell of 80 atoms whose images lie 10.5 Å apart. There, at one mean-value k-point, away from Γ, VASP relaxed twelve defect structures with PBEsol, and then, with r²SCAN, the best at each charge that the defect held. A relaxation stops, often at its first step in the second functional, once it is predicted to gain under 4 meV more in the first or 8 meV in the second, and that gain is counted. One that runs out of steps may have up to 50 meV left. The size correction (after Kumagai and Oba) uses a static permittivity of 17.1 to 19.0 by axis.", "This Ca has no valence electron left to give once the defect's charge is −2, so at 0 the further holes are on the host's atoms. Only the nearest neighbours are listed, so longer bonds may be left out.", "The remaining notes are on the crystal's structure and ground state.", "A real form can lie above another if it is made at high pressure or temperature. DFT can also misrank two forms, as r²SCAN puts rutile above anatase, and hcp Co above bcc.", "The gap in r²SCAN is typically 20 to 30% too narrow, by our tests."], "caution": "Some of these results are doubtful; see the notes after them.", "structure": {"cell": {"a": 5.285, "b": 7.449, "c": 5.261}, "sites": [["Ca", "4c", 0.035, 0.25, 0.493], ["Ge", "4a", 0, 0, 0], ["O", "4c", 0.4882, 0.25, 0.5676], ["O", "8d", 0.2145, 0.5351, 0.7136]], "relaxed_in": "r²SCAN", "starting_structure": "a calculated one from the Materials Project"}, "values": {"host_band_gap_eV": 3.88, "stable_charges": [0, -1, -2], "further_charges_may_be_stable": true, "transition_levels": [{"charges": "0/-1", "above_valence_band_eV": null, "below_conduction_band_eV": null}, {"charges": "-1/-2", "above_valence_band_eV": 1.06, "below_conduction_band_eV": 2.82}]}, "ground_state": {"method": "r²SCAN", "program": "our DFT code", "energy_above_hull_meV_per_atom": 65, "magnetic_order": "none"}, "notes_on_the_results": {"notes": ["VASP then ran HSE06 on three of the defect's structures and on the perfect cell, with the atoms held. Those are the states that were stable in r²SCAN or might become so, and the hybrid hasn't tested any other charge. The valence-band top is the perfect cell's highest level, moved by r²SCAN's step from its k-point to the true top, and the gap of 3.9 eV is HSE06's by our DFT code.", "A carrier that is widely spread in r²SCAN isn't shown to be localised in the hybrid. In so small a cell its exchange with itself and the size correction then make its level too deep, so that isn't settled. In our tests such acceptors came out 0.15 to 0.35 eV deeper than measured.", "As the Fermi level rises through the gap, the defect's charge goes from 0 to −1, then −2. (0/−1) isn't settled, and came out 0.20 eV above the valence-band top and 3.69 eV below the conduction-band bottom. (−1/−2) lies 1.06 eV above the valence-band top and 2.82 eV below the conduction-band bottom. No positive state was found to be stable in the gap.", "Counting from the valence-band top, the study from r²SCAN's energies, in the same gap, has (0/−1) not settled; (−1/−2) at 1.52 eV. That study's energy at a charge of −1 isn't plain r²SCAN's, whose self-interaction tends to spread a carrier. The trapped hole's energy is taken from its orbital, as calculated in the same structure without that carrier.", "At a charge of −2, it has 6 O at 2.12 Å, where Ge had 6 O at 1.90 Å. At a charge of −1, with one unpaired electron and 88% of the atoms' spin on two O, it has 6 O at 2.12 to 2.20 Å, where Ge had 6 O at 1.90 Å. At a charge of 0, it has 6 O at 2.04 to 2.17 Å, where Ge had 6 O at 1.90 Å, and one O atom has moved 1.3 Å off its site, and two O have formed a bond of 1.51 Å.", "At a charge of 0, HSE06 leaves a force of 0.9 eV/Å, net of any in the perfect cell, on an atom, so that state might gain up to some tenths of an eV by relaxing. With self-interaction taken out, the study in r²SCAN traps a hole 1.52 eV from the valence-band top, at a charge of −1. Methods can differ by half an eV or more on such a carrier, even on one structure.", "No run was made at a positive charge, since the search stops where PBEsol shows no level of the defect's own for more holes, so such a state isn't ruled out.", "HSE06 often makes so wide a gap too narrow, by a few tenths of an eV or, in the widest, by over 2 eV, so levels may lie further from one edge or both than is given, and one just inside the true gap may be missed.", "The remaining notes are on the crystal's structure and ground state.", "The crystal lies 65 meV per atom above another structure of this formula, one from the Materials Project in space group I4_1/a."]}, "run_times": {"this_property": ["Our DFT code, r²SCAN single point (20 atoms, 54 k-points): 9 s on 4 vCPUs (AMD EPYC).", "Our DFT code, HSE06 single point (20 atoms, 54 k-points): 46 s on 16 vCPUs (AMD EPYC).", "Our DFT code, r²SCAN single point with band energies (20 atoms, 96 k-points, bands at 4 k-points): 15 s on 4 vCPUs (AMD EPYC).", "Our DFT code, r²SCAN DFPT Γ-point phonons, permittivity and Born charges with their ground state (20 atoms, 72 k-points, further k-points of its own for the field's response): 61 s on 16 vCPUs (AMD EPYC).", "pydefect, finite-size charge corrections, 17 runs: 2 to 3 s each on 4 vCPUs, summing to 38 s.", "Its runs, timed or not, include those on the perfect crystal, and the semilocal search for the defect's structures."]}}